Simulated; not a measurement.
{"formula": "MnAu6", "space_group": "P4/mmm", "property": "Mössbauer parameters", "of": {"nucleus": "197Au"}, "method": {"name": "r²SCAN", "program": "dft", "known_error": "Those of linear gold(I) were 11 to 38% too small, and those of square-planar gold(III) up to 1.9 mm/s off, most of all where the measured one is near zero. These runs use the DFT code's usual PAW data, as the ground state did."}, "notes": ["The hyperfine field rests on the calculated magnetic order, leaves out its orbital and dipolar parts, which can be as large, and isn't given as a value. It has hardly been tested at this nucleus, and may be several times off.", "Spin–orbit coupling is left out, which can move the gradients at and beside Au. In our tests it moved some heavy elements' by next to nothing, and Bi's in Bi₂Se₃ by over half.", "The gradients are those of the magnetic state, whose order, uneven filling of the orbitals or slight distortion can give a site a gradient or an asymmetry that the structure's symmetry forbids.", "A range runs over a site's atoms, which the magnetic state makes differ.", "The remaining notes are on the crystal's structure and ground state.", "r²SCAN can give a metal moments that are too large, or that the real one lacks, and can choose the wrong order."], "caution": "The crystal's structure or ground state is in some doubt; see the notes after the results.", "values": {"sites": {"Au1": {"isomer_shift_mm_per_s": null, "quadrupole_splitting_mm_per_s": -1.66, "Vzz_1e21_V_per_m2": -15.7, "asymmetry": 0.01, "Vzz_axis": "along c", "contact_hyperfine_field_T": null}, "Au2": {"isomer_shift_mm_per_s": null, "quadrupole_splitting_mm_per_s": -1.46, "Vzz_1e21_V_per_m2": -13.8, "asymmetry": 0.0, "Vzz_axis": "along c", "contact_hyperfine_field_T": null}, "Au3": {"isomer_shift_mm_per_s": null, "quadrupole_splitting_mm_per_s": 0.99, "Vzz_1e21_V_per_m2": 8.72, "asymmetry": {"from": 0.59, "to": 0.68}, "Vzz_axis": "along c", "contact_hyperfine_field_T": null}}}, "structure": {"cell": {"a": 3.993, "c": 8.153}, "sites": [["Mn", "1a", 0, 0, 0], ["Au", "1b", 0, 0, 0.5], ["Au", "1c", 0.5, 0.5, 0], ["Au", "4i", 0, 0.5, 0.2553]], "relaxed_in": "r²SCAN", "starting_structure": "a calculated one from the Alexandria database"}, "ground_state": {"method": "r²SCAN", "program": "dft", "energy_above_hull_meV_per_atom": 70, "magnetic_order": "antiferromagnetic"}, "notes_on_the_results": {"notes": ["The parameters are for atoms at rest. Velocities are for the γ ray of 77.3 keV. The splitting has the sign of eQVzz, for the ground level's tabulated quadrupole moment Q of +547 mb (Stone, IAEA, INDC(NDS)-0833, 2021). A site's number counts its element's sites in the structure's order.", "At Au1 the isomer shift comes out as +1.21 mm/s.", "At Au1 the calculation gives a contact hyperfine field of zero.", "At Au2 the isomer shift comes out as +1.29 mm/s.", "At Au2 the calculation gives a contact hyperfine field of zero.", "At Au3 the isomer shift comes out as +0.71 to +0.79 mm/s.", "At Au3 the calculation gives a contact hyperfine field of size 0.0 to 49.8 T.", "By Löwdin's projections in the DFT code, Au1's d orbitals hold 9.79 electrons, and dxy + dx²−y² − (dxz + dyz)/2 − dz² is +0.04, with z along the axis of Vzz; Au2's d orbitals hold 9.76 electrons, and dxy + dx²−y² − (dxz + dyz)/2 − dz² is −0.01, with z along the axis of Vzz; Au3's d orbitals hold 9.75 electrons, and dxy + dx²−y² − (dxz + dyz)/2 − dz² is −0.01, with z along the axis of Vzz. These counts move charge from anions to cations, so they compare only between sites with like neighbours, and to about 0.03 electron. A positive imbalance makes Vzz more positive, but uneven p orbitals, which aren't counted, often outweigh it.", "The isomer shift is against a source in Pt, from the density at the nucleus by a straight line that is fitted to the measured shifts of 12 sites. It misses those by nearly a fifth of their range, so the shift isn't given as a value.", "The remaining notes are on the crystal's structure and ground state.", "In its magnetic order, a distortion strains the crystal by up to 0.3%, which is averaged out in the structure that is given."]}, "run_times": {"this_property": ["r²SCAN single point with electric field gradients (14 atoms, 720 k-points, spin-polarised): 2.0 min on 16 vCPUs (Intel Xeon).", "r²SCAN single point with electric field gradients on a coarser k-mesh as a check (14 atoms, 360 k-points, spin-polarised): 37 s on 16 vCPUs (Intel Xeon).", "r²SCAN single point (14 atoms, 400 k-points, spin-polarised): 40 s on 16 vCPUs (AMD EPYC).", "Together these used 53 vCPU-minutes."]}}